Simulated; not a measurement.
{"material": "amorphous SiO₂/largely crystalline HfO₂ with an oxide layer of 75% Sm and 25% Rb", "family": "dipole layers between amorphous silica and largely crystalline hafnia", "design": {"dopant": "Rb", "codopant": "Sm", "share": 75}, "added_cations_1e14_per_cm2": {"Rb": 1.81, "Sm": 5.44}, "method": "Learned potentials made this structure. NEP89 quenched the two films, and PET-MAD relaxed them, and then, with every mass set to 25 u, melted the middle of the stack at 5000 K, held it at 3200 K for 4.5 ps, cooled it to 1400 K in 9 ps and then to 100 K, and relaxed it. r²SCAN in our DFT code at 500 eV (PAW, Γ point, dipole correction) then relaxed it for up to 12 steps, towards 0.12 eV/Å. Atoms tagged 0 stayed where the potentials put them, and those tagged 2 moved as one body. The undoped stacks' and crystalline oxides' values were calculated beforehand in our DFT code, with the same PAW files. A threshold shift is the vacuum step of a blank, which is the same stack with a layer of HfO₂, less this stack's. The learned potential is poor for open 4f shells, so it melted Y in place of Sm, and only the DFT relaxation tells the two apart. There Sm is trivalent, with its 4f electrons held in the core, so their levels are left out of the gap.", "check_against_measurements": "This method missed its check: for six elements, differences between mean shifts were 0.32 V off, where 0.25 was allowed and predicting no change gives 0.44. That supports a large change's direction, and not its size. The other quantities are unchecked. No measured shift was compared for Rb. No measured shift was compared for Sm.", "limits": "There is no silicon channel, gate metal or fixed charge, and the layer was put at the interface by hand. The potentials have no explicit long-range electrostatics. PET-MAD's energies favour large dipoles more than r²SCAN's do, so it probably exaggerates differences between layers. The slab's free faces can set its gap. The melt's height is fixed by an assumed volume for each oxide, which the added thickness mostly repeats.", "note": "This is one small glass. Its step scatters from glass to glass by 0.6 to 1.2 V, depending on the layer, so only the mean of many is a prediction. A state's shares are as our DFT code divides it among the atoms, and another division would give other shares.", "caution": "Some of these results are doubtful; see the notes after them.", "zero_of_the_shifts": "The blank only adds HfO₂ to HfO₂, which should shift nothing, yet its vacuum step lies 0.26 ± 0.05 V from that of the stack with no layer, for an unknown cause. So the zero of these shifts is unsure by about that much, and those from the blank were mostly more negative than the measured ones.", "threshold_shift_of_all_cells_V": {"mean": -0.799, "standard_error": 0.088, "cells": 126, "mean_from_the_stack_with_no_layer": -0.53}, "r2SCAN": {"vacuum_step_hafnia_less_silica_eV": -0.357, "slab_gap_eV": 4.058, "highest_filled_state_shares": {"O": 0.95, "Si": 0.0, "Hf": 0.05, "Sm": 0.0, "Rb": 0.0}, "lowest_empty_state_shares": {"O": 0.63, "Si": 0.28, "Hf": 0.03, "Sm": 0.04, "Rb": 0.02}, "threshold_shift_V": -0.697, "largest_force_left_eV_per_angstrom": 0.083, "dopants": {"Rb": {"effective_coordination_number": 6.25, "oxygen_bond_angstrom": 2.995, "share_of_its_oxygens_on_Si": 0.69, "share_of_its_oxygens_on_Hf": 0.31}, "Sm": {"effective_coordination_number": 5.24, "oxygen_bond_angstrom": 2.323, "share_of_its_oxygens_on_Si": 0.36, "share_of_its_oxygens_on_Hf": 0.55}}, "Si_O_Si_bridges": 42, "oxygens_on_one_Si": 11, "O_O_bonds": 0}, "structure_from_the_learned_potentials": {"cell_angstrom": [10.5, 10.5, 29.0], "elements": "O Si O O O Si Si Si Si O O Si O O Si O O Si O O O Si O O O O O Si Si Si O O O O O Si O Si O Si O O O Si Si O O O Si Si O O Si O Si O O O O O O Si O O Si O O O O O O Si Hf O O Hf O Hf O Hf O O Hf O Hf O O O O O Hf Hf Hf O O Hf O O O Hf O Hf O Hf O O O O Hf Hf Hf Hf O Hf O O O Hf O O O O O Hf O Hf O O O O Hf O O O O Hf O O O O O Hf O O Sm Sm Sm O Rb Sm O O O O O O O Rb Sm Sm O O", "tags": "000101101000011110101101111000110100010111000001100111101000011001010111222211211122221111112221221122221111221112222112212122111112211121222211111111111111111111", "positions_angstrom": [[9.705, 2.914, 5.143], [5.353, 4.503, 6.554], [2.316, 9.972, 5.668], [6.275, 3.657, 10.539], [0.91, 6.389, 7.483], [9.236, 6.015, 11.703], [6.765, 9.789, 10.862], [0.956, 6.766, 5.884], [1.595, 7.149, 11.608], [6.154, 0.969, 7.749], [7.594, 1.298, 5.581], [10.492, 2.656, 8.293], [0.578, 3.699, 7.198], [7.385, 8.591, 9.982], [5.416, 3.509, 11.97], [1.626, 7.29, 9.947], [2.296, 10.215, 10.086], [9.18, 1.547, 5.919], [5.292, 10.059, 10.034], [6.654, 5.392, 6.174], [1.298, 3.475, 11.447], [3.544, 0.432, 10.806], [1.204, 1.643, 8.671], [0.804, 2.617, 17.476], [8.146, 6.508, 12.758], [5.689, 2.129, 12.722], [9.341, 4.402, 11.92], [7.882, 5.614, 7.18], [3.874, 9.891, 6.204], [2.011, 6.292, 8.669], [0.102, 6.747, 12.098], [6.303, 6.223, 9.803], [5.508, 2.968, 6.037], [2.521, 5.804, 11.843], [10.183, 0.298, 5.57], [0.75, 9.684, 6.133], [4.953, 0.424, 5.501], [7.633, 7.118, 9.448], [9.308, 1.839, 7.518], [2.527, 4.426, 10.987], [10.21, 10.407, 10.013], [5.736, 4.724, 12.969], [0.666, 5.363, 5.061], [6.073, 1.426, 6.183], [3.725, 6.947, 6.366], [9.153, 5.271, 6.335], [5.13, 4.514, 8.175], [2.29, 4.847, 9.404], [10.219, 3.239, 11.206], [10.303, 4.247, 5.876], [4.221, 5.457, 5.909], [9.918, 3.337, 9.619], [1.02, 0.077, 9.11], [7.782, 0.528, 10.74], [6.309, 4.654, 9.297], [3.804, 10.355, 7.768], [9.812, 1.817, 11.807], [2.442, 7.147, 5.43], [4.506, 8.368, 6.129], [0.769, 9.697, 7.766], [0.193, 8.203, 5.667], [9.331, 0.347, 11.308], [6.483, 9.41, 12.39], [7.91, 7.113, 7.83], [4.909, 0.551, 8.718], [9.413, 9.771, 12.462], [7.689, 4.542, 8.401], [4.087, 1.555, 9.716], [3.37, 6.848, 7.963], [2.103, 8.268, 12.614], [8.9, 6.435, 10.179], [0.675, 1.25, 16.55], [0.869, 6.615, 23.5], [0.861, 2.613, 21.932], [0.869, 5.138, 22.117], [4.367, 1.361, 23.513], [2.104, 1.296, 19.613], [8.756, 10.13, 16.585], [2.619, 5.465, 23.933], [2.938, 6.483, 17.694], [7.768, 3.767, 18.32], [0.167, 0.024, 17.554], [6.117, 4.025, 22.406], [6.119, 0.213, 23.939], [0.866, 1.358, 23.512], [7.865, 10.392, 22.118], [9.951, 1.36, 19.776], [2.695, 3.656, 20.242], [2.459, 9.335, 20.37], [4.297, 8.964, 14.635], [8.155, 2.339, 19.829], [5.969, 4.716, 18.591], [7.868, 6.614, 23.503], [4.364, 7.862, 21.925], [0.867, 10.393, 22.111], [4.06, 2.034, 19.953], [2.616, 2.655, 23.887], [7.862, 2.615, 21.927], [4.404, 5.231, 17.374], [0.736, 10.18, 19.503], [6.12, 7.904, 23.88], [7.867, 1.363, 23.511], [4.368, 10.39, 22.124], [2.617, 4.023, 22.411], [9.678, 3.835, 20.299], [7.943, 1.307, 17.724], [1.006, 8.285, 18.493], [1.882, 7.11, 16.055], [6.117, 9.276, 22.408], [9.616, 9.279, 22.397], [8.623, 3.14, 16.552], [5.89, 0.968, 17.945], [6.391, 1.429, 19.95], [4.368, 6.609, 23.508], [2.611, 7.907, 23.878], [9.61, 2.659, 23.889], [7.863, 7.864, 21.918], [0.82, 6.961, 19.878], [9.228, 4.954, 15.912], [9.618, 5.47, 23.931], [4.367, 5.138, 22.118], [9.413, 6.752, 19.092], [9.618, 7.91, 23.868], [4.224, 8.6, 19.715], [4.364, 2.611, 21.928], [2.616, 9.276, 22.403], [2.968, 6.853, 19.71], [4.407, 0.102, 19.036], [6.572, 6.536, 19.006], [6.131, 8.942, 20.321], [7.83, 7.947, 19.631], [9.619, 0.215, 23.928], [6.118, 5.463, 23.931], [9.656, 9.12, 20.293], [7.57, 9.062, 17.856], [0.893, 2.971, 19.567], [2.613, 0.213, 23.932], [1.818, 0.653, 15.606], [7.867, 5.142, 22.115], [0.87, 7.864, 21.914], [6.114, 2.656, 23.882], [9.616, 4.027, 22.412], [5.89, 3.954, 20.34], [4.22, 8.097, 17.764], [5.739, 8.545, 16.213], [7.308, 5.171, 14.376], [10.264, 6.69, 16.889], [9.673, 8.529, 15.676], [3.646, 3.042, 15.648], [5.456, 0.319, 13.862], [1.176, 5.525, 18.388], [6.841, 7.116, 15.07], [5.304, 0.431, 16.168], [3.706, 0.313, 12.334], [7.038, 3.303, 15.556], [4.836, 2.664, 18.18], [7.421, 9.978, 15.095], [4.852, 7.2, 12.378], [8.34, 8.484, 13.783], [2.204, 8.968, 14.72], [9.714, 1.487, 15.768], [3.866, 3.661, 11.4]]}, "structure_after_r2SCAN": {"cell_angstrom": [10.5, 10.5, 29.0], "elements": "O Si O O O Si Si Si Si O O Si O O Si O O Si O O O Si O O O O O Si Si Si O O O O O Si O Si O Si O O O Si Si O O O Si Si O O Si O Si O O O O O O Si O O Si O O O O O O Si Hf O O Hf O Hf O Hf O O Hf O Hf O O O O O Hf Hf Hf O O Hf O O O Hf O Hf O Hf O O O O Hf Hf Hf Hf O Hf O O O Hf O O O O O Hf O Hf O O O O Hf O O O O Hf O O O O O Hf O O Sm Sm Sm O Rb Sm O O O O O O O Rb Sm Sm O O", "tags": "000101101000011110101101111000110100010111000001100111101000011001010111222211211122221111112221221122221111221112222112212122111112211121222211111111111111111111", "positions_angstrom": [[9.705, 2.914, 5.143], [5.353, 4.503, 6.554], [2.316, 9.972, 5.668], [6.244, 3.734, 10.541], [0.91, 6.389, 7.483], [9.204, 6.056, 11.602], [6.786, 9.813, 10.782], [0.956, 6.766, 5.884], [1.537, 7.178, 11.584], [6.154, 0.969, 7.749], [7.594, 1.298, 5.581], [10.492, 2.656, 8.293], [0.578, 3.699, 7.198], [7.536, 8.617, 9.991], [5.302, 3.575, 11.904], [1.594, 7.288, 9.925], [2.211, 10.232, 10.084], [9.18, 1.547, 5.919], [5.387, 10.026, 9.914], [6.654, 5.392, 6.174], [1.249, 3.486, 11.444], [3.353, 0.575, 10.816], [1.204, 1.643, 8.671], [0.53, 3.006, 17.16], [7.977, 6.567, 12.468], [5.642, 2.223, 12.643], [9.314, 4.458, 11.898], [7.882, 5.614, 7.18], [3.874, 9.891, 6.204], [2.011, 6.292, 8.669], [0.029, 6.816, 12.097], [6.339, 6.27, 9.782], [5.508, 2.968, 6.037], [2.431, 5.807, 11.835], [10.183, 0.298, 5.57], [0.75, 9.684, 6.133], [4.953, 0.424, 5.501], [7.688, 7.143, 9.437], [9.308, 1.839, 7.518], [2.457, 4.444, 10.96], [10.11, 10.513, 9.907], [5.438, 4.821, 12.899], [0.666, 5.363, 5.061], [6.073, 1.426, 6.183], [3.725, 6.947, 6.366], [9.153, 5.271, 6.335], [5.13, 4.514, 8.175], [2.242, 4.842, 9.379], [10.172, 3.282, 11.191], [10.303, 4.247, 5.876], [4.221, 5.457, 5.909], [9.909, 3.365, 9.598], [0.964, 0.092, 9.087], [7.751, 0.597, 10.707], [6.312, 4.699, 9.285], [3.804, 10.355, 7.768], [9.749, 1.881, 11.799], [2.442, 7.147, 5.43], [4.506, 8.368, 6.129], [0.769, 9.697, 7.766], [0.193, 8.203, 5.667], [9.297, 0.426, 11.247], [6.475, 9.435, 12.298], [7.91, 7.113, 7.83], [4.909, 0.551, 8.718], [9.526, 9.842, 12.355], [7.689, 4.542, 8.401], [4.062, 1.543, 9.708], [3.37, 6.848, 7.963], [2.07, 8.331, 12.516], [8.996, 6.405, 10.044], [0.61, 1.61, 16.267], [0.689, 7.077, 23.216], [0.681, 3.075, 21.648], [0.689, 5.6, 21.832], [4.187, 1.823, 23.228], [1.945, 1.757, 19.27], [8.76, 10.378, 16.327], [2.439, 5.926, 23.648], [2.757, 6.764, 17.532], [7.645, 4.037, 18.072], [0.182, 0.364, 17.276], [5.936, 4.486, 22.122], [5.939, 0.675, 23.655], [0.685, 1.82, 23.228], [7.685, 10.854, 21.834], [9.846, 1.768, 19.491], [2.533, 4.103, 19.978], [2.302, 9.81, 20.093], [4.254, 8.978, 14.564], [8.055, 2.687, 19.607], [5.879, 5.084, 18.246], [7.688, 7.076, 23.219], [4.184, 8.324, 21.641], [0.687, 10.855, 21.827], [3.882, 2.477, 19.655], [2.436, 3.117, 23.602], [7.682, 3.076, 21.642], [4.307, 5.682, 17.053], [0.576, 10.569, 19.249], [5.94, 8.366, 23.596], [7.686, 1.825, 23.226], [4.188, 10.851, 21.839], [2.437, 4.484, 22.126], [9.494, 4.228, 20.031], [7.879, 1.511, 17.531], [0.756, 8.562, 18.358], [1.665, 7.268, 15.926], [5.937, 9.738, 22.124], [9.436, 9.741, 22.112], [8.577, 3.288, 16.38], [5.775, 1.447, 17.688], [6.205, 1.912, 19.68], [4.188, 7.071, 23.223], [2.431, 8.369, 23.593], [9.43, 3.12, 23.604], [7.683, 8.326, 21.634], [0.698, 7.221, 19.752], [9.126, 5.071, 15.687], [9.438, 5.931, 23.646], [4.186, 5.6, 21.833], [9.259, 6.996, 19.124], [9.438, 8.371, 23.583], [4.03, 9.05, 19.446], [4.184, 3.072, 21.643], [2.436, 9.737, 22.118], [2.789, 7.229, 19.536], [4.278, 0.557, 18.778], [6.48, 6.969, 18.426], [5.975, 9.299, 19.986], [7.737, 8.292, 19.425], [9.438, 0.676, 23.644], [5.937, 5.925, 23.647], [9.405, 9.613, 20.022], [7.79, 9.185, 17.597], [0.742, 3.444, 19.26], [2.432, 0.674, 23.647], [1.817, 1.107, 15.363], [7.687, 5.603, 21.831], [0.689, 8.325, 21.63], [5.934, 3.117, 23.597], [9.435, 4.488, 22.127], [5.692, 4.52, 20.036], [3.883, 8.471, 17.551], [5.771, 8.522, 16.28], [7.234, 5.181, 14.168], [9.987, 6.938, 16.786], [9.779, 8.84, 15.44], [3.507, 3.576, 15.126], [5.438, 0.374, 13.858], [1.003, 5.726, 18.285], [6.971, 7.139, 15.028], [5.314, 0.408, 16.135], [3.542, 0.448, 12.331], [6.918, 3.321, 15.449], [4.665, 3.117, 17.86], [7.41, 10.096, 14.908], [4.75, 7.346, 12.267], [8.362, 8.524, 13.633], [2.099, 9.182, 14.649], [9.64, 1.704, 15.456], [3.778, 3.628, 11.28]]}, "notes_on_the_results": {"known_limit": "Where our DFT code holds a lanthanide's 4f shell in the core, it uses pslibrary's PAW files with an added f projector. That projector was set by agreement with VASP, so a repeat in VASP isn't wholly independent. "}, "run_times": ["melt and quench of 2 cells with the learned potential PET-MAD, 64 runs (162 atoms): 2,104 to 6,999 s each on 4 vCPUs (AMD EPYC, Intel Xeon).", "r²SCAN relaxation in our DFT code, 127 runs (162 atoms): 196 to 1,359 s each on 16 vCPUs (AMD EPYC, Intel Xeon).", "HSE06 single point in our DFT code, 4 runs (162 atoms): 490 to 1,117 s each on 16 vCPUs (AMD EPYC, Intel Xeon)."]}